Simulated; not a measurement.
{"formula": "CaCu2Al2", "space_group": "P4/nmm", "property": "electric field gradients and quadrupole couplings", "method": {"name": "r²SCAN", "program": "dft", "known_error": "In our tests on 74 crystals, 83 quadrupole couplings of various elements lay typically 10% from the measured ones, and within 25% four times in five, though small ones can be far off."}, "notes": ["The gradients are for atoms at rest. Vzz is the tensor's principal value of largest size. A coupling is the size of eQVzz/h, for the isotope's tabulated quadrupole moment Q (Stone, IAEA, INDC(NDS)-0833, 2021). A site's number counts its element's sites in the structure's order."], "caution": "Some of these results are doubtful; see the notes after them.", "structure": {"origin_choice": 2, "cell": {"a": 4.176, "c": 10.202}, "sites": [["Ca", "2c", 0.25, 0.25, 0.247], ["Cu", "2a", 0.75, 0.25, 0], ["Cu", "2c", 0.25, 0.25, 0.635], ["Al", "2b", 0.75, 0.25, 0.5], ["Al", "2c", 0.25, 0.25, 0.8773]], "relaxed_in": "r²SCAN", "starting_structure": "a calculated one from the Alexandria database"}, "values": {"sites": {"Ca": {"Vzz_1e21_V_per_m2": 0.73, "asymmetry": 0.0, "isotope": "43Ca", "quadrupole_coupling_size_MHz": 0.723, "highest_NQR_line_MHz": 0.155}, "Cu1": {"Vzz_1e21_V_per_m2": 0.91, "asymmetry": 0.0, "Vzz_axis": "along c", "isotope": "63Cu", "quadrupole_coupling_size_MHz": 4.87, "highest_NQR_line_MHz": 2.43}, "Cu2": {"Vzz_1e21_V_per_m2": 0.5, "asymmetry": 0.0, "Vzz_axis": "along c (towards a neighbouring Al)", "isotope": "63Cu", "quadrupole_coupling_size_MHz": 2.67, "highest_NQR_line_MHz": 1.34}, "Al1": {"Vzz_1e21_V_per_m2": -0.45, "asymmetry": 0.0, "isotope": "27Al", "quadrupole_coupling_size_MHz": 1.61, "highest_NQR_line_MHz": 0.483}, "Al2": {"Vzz_1e21_V_per_m2": 0.12, "asymmetry": 0.0, "isotope": "27Al", "quadrupole_coupling_size_MHz": 0.416, "highest_NQR_line_MHz": 0.125}}}, "ground_state": {"method": "r²SCAN", "program": "dft", "energy_above_hull_meV_per_atom": 58, "magnetic_order": "none"}, "notes_on_the_results": {"notes": ["At Cu1, a coarser mesh of k-points changes the gradient by 7%.", "By Löwdin's projections, Cu1's d orbitals hold 9.72 electrons, and dxy + dx²−y² − (dxz + dyz)/2 − dz² is −0.01, with z along the axis of Vzz; Cu2's d orbitals hold 9.72 electrons, and dxy + dx²−y² − (dxz + dyz)/2 − dz² is 0.00, with z along the axis of Vzz. These counts move charge from anions to cations, so they compare only between sites with like neighbours, and to about 0.03 electron. A positive imbalance makes Vzz more positive, but uneven p orbitals, which aren't counted, often outweigh it.", "At Ca, Al1 and Al2, a coarser mesh of k-points may change the gradient by up to a quarter, or by 0.04 × 10²¹ V/m² where it is small.", "The remaining notes are on the crystal's structure and ground state.", "Another structure of this formula, one from Alexandria in space group I4/mmm, lies 13 meV per atom below the crystal."]}, "run_times": {"this_property": ["r²SCAN single point with electric field gradients (10 atoms, 2,250 k-points): 21 s on 16 vCPUs (Intel Xeon).", "r²SCAN single point with electric field gradients (10 atoms, 1,024 k-points): 28 s on 4 vCPUs (Intel Xeon).", "r²SCAN single point (10 atoms, 486 k-points): 39 s on 4 vCPUs (Intel Xeon).", "Together these used 10 vCPU-minutes."]}}